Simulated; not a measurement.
{"material": "amorphous Al₅₀Si₅₀ oxynitride with 19% N", "family": "silicate glasses and oxynitrides", "design": {"base": "Si", "second": "Al", "second_percent": 50, "third": null, "third_percent": 0, "fourth": null, "fourth_percent": 0, "nitrogen": 19}, "nominal_atomic_percent": {"Al": 19.24, "N": 11.69, "O": 49.82, "Si": 19.24}, "method": "One cell of this glass, which learned potentials quenched from the melt and DFT then relaxed. One cell's values scatter about the glass's. Springs kept the hot anions from pairing. So fast a quench leaves more disorder than a real glass has, and the composition may really crystallise or unmix. VASP then calculated the cells in r²SCAN+rVV10 at one k-point, without spin. A learned potential proposes how the ions follow a strain or a field, and directions in which it slides are pinned. That can leave one cell's modulus a fifth too high. The moduli are Voigt's averages, an upper bound. Neighbours are counted within 1.32 times the cation's usual distance to its three nearest anions, and their means are over the cations. The mean bond length averages each kind of bond's median. The formation energy is from the elements' crystals and molecules, with no correction. The electrons' responses are plain r²SCAN's. The spectrum is of independent electrons on a finer mesh, with the empty bands raised by HSE06's shift. Tauc's line is fitted where α is 30,000 to 200,000 per cm, and no gap is given where it ends well below the cells' lowest transitions. The index is at 633 nm, from ε∞ in a finite field, with that spectrum's dispersion.", "check_against_measurements": {"summary": "Against measurements on dense films and bulk glasses of oxides and oxynitrides, this method's mean error, and its root-mean-square error in a change, were: density 1% low and 5% (45 cases); Young's modulus 18% low and 21% (29 cases); index 1% high and 3% (34 cases); dielectric constant κ 3% low and 37% (76 cases); Tauc gap 13% low and 23% (31 cases, and 1 with no value). Over amorphous materials of all sorts, they were 1% high and 2% for 50 bond lengths, and 1% high and 13% for 53 coordination numbers. No formation energy or thermal conductivity was compared.", "properties": {"density": {"bar": "met", "least_change_taken_as_resolved": "12%"}, "Young's modulus": {"bar": "missed, with an error in a change of 21% (23% among films), against a bar of 11% and 64% for predicting no change", "least_change_taken_as_resolved": "26%"}, "refractive index": {"bar": "missed, with an error in a change of 4.1% among films, against a bar of 3.5% and 19% for predicting no change", "least_change_taken_as_resolved": "7%"}, "dielectric constant κ": {"bar": "missed, with an error in a change of 37% (45% among films), against a bar of 15% and 90% for predicting no change", "least_change_taken_as_resolved": "45%"}, "Tauc gap": {"bar": "missed, with an error in a change of 23%, against a bar of 9% and 39% for predicting no change", "least_change_taken_as_resolved": "26%"}, "mean bond length": {"bar": "missed, with an error in a change of 2.7% among films, against a bar of 2% and 22% for predicting no change", "least_change_taken_as_resolved": "4%"}, "mean coordination number": {"bar": "missed, with an error in a change of 13% (15% among films), against a bar of 10% and 69% for predicting no change", "least_change_taken_as_resolved": "17%"}}}, "atoms_in_the_cell": {"Al": 20, "N": 12, "O": 50, "Si": 19}, "density_g_per_cm3": 2.973, "youngs_modulus_gpa": 144.512, "mean_coordination": 4.333, "mean_bond_length_angstrom": 1.754, "formation_energy_ev_per_atom": -2.685, "static_dielectric_constant": 7.295, "refractive_index": 1.703, "tauc_gap_ev": 5.982, "bulk_modulus_gpa": 97.968, "shear_modulus_gpa": 57.614, "electronic_dielectric_constant": 2.854, "hse06_gap_between_levels_at_gamma_ev": 4.589, "failures": [], "structure_from_the_learned_potential": {"cubic_cell_side_angstrom": 10.473, "positions_angstrom": {"Al": [[4.811, 6.443, 3.737], [2.398, 8.688, 9.584], [4.936, 4.06, 7.814], [6.231, 1.154, 3.441], [6.791, 0.755, 0.771], [4.131, 0.055, 0.987], [5.118, 0.962, 6.422], [8.059, 0.775, 5.967], [2.445, 3.527, 8.714], [2.47, 5.018, 3.646], [9.328, 0.245, 8.884], [9.692, 9.94, 1.394], [6.612, 5.759, 1.148], [9.159, 7.589, 2.831], [10.32, 7.979, 7.882], [5.352, 3.701, 4.939], [7.679, 5.589, 4.035], [8.741, 3.566, 5.707], [8.036, 8.279, 10.305], [2.801, 8.787, 6.802]], "N": [[4.145, 5.131, 4.842], [5.776, 10.374, 2.186], [2.007, 7.29, 0.319], [1.567, 5.499, 5.222], [3.648, 10.408, 6.325], [9.226, 1.831, 4.82], [10.051, 5.325, 0.352], [2.294, 3.206, 3.264], [9.926, 3.424, 2.49], [1.634, 9.201, 5.199], [9.928, 7.51, 6.16], [7.746, 6.47, 9.642]], "O": [[3.111, 0.64, 3.757], [1.899, 4.808, 9.649], [5.55, 5.71, 7.964], [8.086, 10.076, 0.473], [8.693, 5.883, 2.555], [1.734, 8.795, 2.527], [7.092, 4.135, 4.925], [4.969, 2.496, 3.631], [5.285, 8.104, 3.689], [5.055, 2.827, 6.481], [1.439, 8.732, 8.109], [7.713, 1.637, 2.603], [9.369, 8.152, 1.131], [5.23, 4.931, 0.446], [7.961, 7.388, 4.3], [4.068, 8.662, 1.412], [3.246, 6.55, 2.802], [2.541, 10.339, 10.46], [0.095, 0.231, 10.197], [6.344, 8.311, 8.952], [3.287, 7.118, 6.601], [6.179, 5.656, 2.966], [0.253, 7.06, 3.719], [1.476, 1.437, 5.625], [8.27, 1.599, 9.347], [9.73, 0.717, 7.155], [9.796, 9.218, 3.33], [5.996, 2.284, 0.671], [7.686, 4.315, 0.987], [3.882, 8.909, 8.602], [9.089, 8.949, 8.806], [7.347, 7.101, 6.831], [1.552, 4.973, 1.792], [9.265, 5.168, 5.0], [1.736, 1.916, 8.799], [6.604, 7.736, 1.306], [7.795, 2.48, 6.916], [8.059, 9.521, 5.923], [6.409, 3.458, 8.892], [3.656, 1.627, 1.502], [4.133, 3.238, 9.274], [8.843, 4.194, 8.6], [10.313, 3.309, 6.595], [3.166, 4.463, 7.309], [5.383, 10.409, 10.172], [10.188, 0.888, 2.263], [10.329, 6.421, 8.605], [1.324, 2.381, 0.766], [5.987, 0.171, 7.72], [6.424, 0.932, 5.158]], "Si": [[5.433, 3.473, 10.293], [2.462, 0.212, 5.189], [7.895, 2.9, 8.493], [0.796, 8.695, 3.877], [5.349, 9.605, 8.754], [9.202, 5.584, 9.374], [2.71, 7.744, 1.787], [1.126, 3.344, 2.04], [5.617, 8.698, 2.247], [8.314, 7.973, 5.831], [1.468, 1.155, 10.19], [0.018, 1.804, 6.112], [9.133, 4.623, 1.571], [1.249, 5.719, 0.277], [0.06, 6.226, 5.22], [3.001, 5.621, 6.125], [6.687, 6.787, 8.29], [9.266, 1.904, 3.08], [3.453, 2.038, 3.021]]}}, "structure_relaxed_by_dft": {"cubic_cell_side_angstrom": 10.447, "positions_angstrom": {"Al": [[4.792, 6.433, 3.733], [2.401, 8.667, 9.552], [4.913, 4.044, 7.796], [6.222, 1.167, 3.425], [6.796, 0.761, 0.772], [4.132, 0.065, 0.979], [5.112, 0.97, 6.408], [8.028, 0.774, 5.963], [2.427, 3.514, 8.684], [2.454, 5.016, 3.62], [9.303, 0.237, 8.869], [9.685, 9.906, 1.392], [6.602, 5.749, 1.135], [9.125, 7.563, 2.816], [10.295, 7.961, 7.857], [5.335, 3.689, 4.92], [7.65, 5.57, 4.02], [8.721, 3.556, 5.694], [8.013, 8.259, 10.277], [2.802, 8.774, 6.795]], "N": [[4.134, 5.12, 4.838], [5.766, 10.355, 2.183], [2.01, 7.276, 0.318], [1.561, 5.482, 5.208], [3.642, 10.392, 6.321], [9.208, 1.813, 4.816], [10.032, 5.297, 0.349], [2.294, 3.2, 3.258], [9.902, 3.407, 2.491], [1.64, 9.175, 5.184], [9.901, 7.505, 6.132], [7.719, 6.439, 9.63]], "O": [[3.116, 0.628, 3.735], [1.906, 4.805, 9.619], [5.526, 5.692, 7.934], [8.076, 10.043, 0.478], [8.658, 5.861, 2.542], [1.703, 8.796, 2.514], [7.074, 4.113, 4.91], [4.961, 2.5, 3.606], [5.267, 8.092, 3.694], [5.039, 2.821, 6.46], [1.435, 8.713, 8.087], [7.712, 1.622, 2.585], [9.356, 8.119, 1.121], [5.205, 4.928, 0.446], [7.931, 7.366, 4.285], [4.057, 8.653, 1.417], [3.226, 6.556, 2.807], [2.543, 10.316, 10.428], [0.095, 0.222, 10.182], [6.343, 8.295, 8.939], [3.276, 7.102, 6.597], [6.154, 5.636, 2.956], [0.245, 7.042, 3.703], [1.478, 1.438, 5.593], [8.236, 1.582, 9.34], [9.716, 0.712, 7.151], [9.735, 9.2, 3.326], [5.98, 2.275, 0.682], [7.663, 4.289, 0.978], [3.883, 8.889, 8.574], [9.065, 8.919, 8.779], [7.325, 7.073, 6.817], [1.55, 4.971, 1.802], [9.234, 5.155, 4.989], [1.715, 1.904, 8.756], [6.591, 7.716, 1.304], [7.773, 2.466, 6.901], [8.023, 9.499, 5.92], [6.377, 3.446, 8.87], [3.639, 1.633, 1.48], [4.107, 3.217, 9.255], [8.818, 4.17, 8.58], [10.295, 3.308, 6.581], [3.15, 4.44, 7.287], [5.382, 10.389, 10.146], [10.206, 0.876, 2.269], [10.295, 6.398, 8.567], [1.315, 2.391, 0.746], [5.999, 0.181, 7.695], [6.408, 0.942, 5.138]], "Si": [[5.404, 3.46, 10.279], [2.47, 0.208, 5.172], [7.862, 2.884, 8.478], [0.771, 8.684, 3.875], [5.35, 9.589, 8.729], [9.178, 5.561, 9.353], [2.691, 7.745, 1.789], [1.125, 3.332, 2.04], [5.607, 8.683, 2.25], [8.285, 7.952, 5.816], [1.466, 1.151, 10.16], [0.025, 1.797, 6.104], [9.109, 4.599, 1.565], [1.253, 5.708, 0.278], [0.06, 6.21, 5.206], [2.991, 5.607, 6.109], [6.666, 6.764, 8.28], [9.262, 1.885, 3.078], [3.446, 2.035, 3.006]]}}, "run_times": ["melt and quench on the learned potential PET-MAD-S 1.6, 6 runs (99 to 104 atoms): 3,065 to 6,765 s each on 4 vCPUs (AMD EPYC, Intel Xeon).", "r²SCAN+rVV10 relaxation in VASP, 6 runs (99 to 104 atoms): 177 to 472 s each on 16 vCPUs (AMD EPYC, Intel Xeon).", "r²SCAN response to a field in VASP, 4 runs (101 to 104 atoms): 472 to 758 s each on 16 vCPUs (AMD EPYC, Intel Xeon).", "r²SCAN+rVV10 force constants in VASP, 4 runs (101 to 104 atoms): 546 to 703 s each on 16 vCPUs (AMD EPYC, Intel Xeon).", "r²SCAN+rVV10 elastic constants in VASP, 6 runs (99 to 104 atoms): 473 to 816 s each on 16 vCPUs (Intel Xeon).", "HSE06 levels in VASP, 4 runs (101 to 104 atoms): 78 to 156 s each on 16 vCPUs (AMD EPYC, Intel Xeon).", "r²SCAN optical spectrum in VASP, 4 runs (101 to 104 atoms): 333 to 473 s each on 16 vCPUs (Intel Xeon)."]}